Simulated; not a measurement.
{"fragment": "CH3", "formula": "CH3", "covered_by": "hfac*, 3 in the cell, or 1.9 a nm²", "abbreviations": {"hfac": "hexafluoroacetylacetonate, C5HO2F6"}, "face": "Ir(111)", "about": "Part of a network of reactions for the thermal atomic layer deposition of Ir on itself. The slab was cut from the crystal at rev-vdW-DF2's lattice (a = 3.859 Å), and is 11.1 Å thick, with its lowest 67% of atoms held. In rev-vdW-DF2's tests of this slab with Cl, CO and an adatom, a finer k-mesh than the energies' moved an energy of adsorption by up to 0.02 eV (1.0%), a wider cell (where the site was the same) by 0.05 eV (2.3%), and more held layers by 0.06 eV (2.9%), where the percentages are of those energies' mean size.", "method": "Plane-wave PAW DFT in our DFT code. rev-vdW-DF2 made the structures and vibrations, from starts that learned potentials proposed, and r²SCAN+rVV10, optB88-vdW and RPBE are single points on those structures. optB88-vdW is close kin to rev-vdW-DF2, so their agreement shows little. RPBE has no dispersion, so it binds large fragments too weakly, to the slab and to each other. A star marks what is adsorbed. Energies are electronic, with no zero-point energy unless they say so. PET-MAD ran with D3 dispersion. The slab is Ir150, with its lowest 100 atoms held, in a cell of 1.61 nm² by 30 Å, with a dipole correction. Its k-mesh is 2×2 shifted for structures and 3×3 shifted for energies, which are extrapolated from a Gaussian smearing of 0.2 eV. Each energy had a search for lower electronic states. rev-vdW-DF2's also tested for a magnet, and the other methods have spin only where it found one. In a bond or a structure the slab's atoms are marked (s) and the layer's (l), and z is from the slab's highest atom under the layer alone. Atoms count as bonded within 1.22 times the sum of their covalent radii plus 0.1 Å, and hollows of different stacking aren't told apart. Wavenumbers are with the slab held still, so by the reduced mass the stretch of a bond to one of its atoms is too low, by up to about half where that atom is much the lighter. The layer is held still too, so the stretch of a heavy atom's bond to one of its light atoms can be several times too low. The layer's copies are spectators, and whatever the equation names is added to them. Every structure has that same count, which stay whole on the slab but are arranged anew, and its energy is taken against the layer alone, as its own search arranged it, which needn't be the lowest way. What is added can squeeze the spectators into the rest of a small cell, which can cost more than on a wide face at this coverage. Only a metal atom that is added, bare or in a complex, may bond to spectators, and not if one of its ligands is their like. Any other bond to one counts as another species, and so as another step. Whether such a layer would form, or last at a process's temperature, isn't tested here.", "the_layer_alone_in_rev-vdW-DF2": {"copies_by_their_bonds": {"C to 1 Ir (×2); O to 1 Ir (×2)": 3}}, "known_errors": ["Against 9 binding energies of H, O and small molecules on Ru, Rh and Ir, derived from measurements, the mean absolute error was 0.33 eV (29% of the mean size) in rev-vdW-DF2, 0.49 (43%) in r²SCAN+rVV10, 0.33 (29%) in optB88-vdW and 0.29 (25%) in RPBE. In rev-vdW-DF2, all of them were too strong. RPBE's error is mostly that of NH₃ and two alkanes, which it binds too weakly or not at all. In rev-vdW-DF2, 7 differences between them of over 0.2 eV (0.61 on average) were 25% off, and 100% had the right sign. So rev-vdW-DF2 missed our pass mark (0.2 eV and 25%, with differences under 50% off and 85% right in sign). Trends between faces are barely tested. No measured case had a halogen, a precursor or a large ligand, or was on Mo or a compound.", "That check is of clean faces. Among spectators only two values were checked, water's binding among O on Ru and CO's barrier to burning among O on Rh (with 0.44 of a layer, against the measured 0.5), and the mean absolute error was 0.18 eV (20% of the mean size) in rev-vdW-DF2, 0.33 (37%) in r²SCAN+rVV10, 0.18 (21%) in optB88-vdW and 0.27 (30%) in RPBE. These are too few for a pass.", "A lower arrangement may exist. A fragment that is no step's reactant has seldom had such a start.", "Of 161 random states and tops on covered faces, a search twice as long from another seed found one lower by over 0.1 eV for 29 (18%), by 1.12 eV at most, and only a higher one for 25. It found one for 1 of the 2 that had none.", "In 14 random cases with no spin in the narrower cells, VASP's r²SCAN+rVV10 gave the saddles' heights over their two ends within 0.008 eV of this program's on average (1.0% of their mean size), and 0.04 eV at worst."], "search": "The learned potential PET-MAD relaxed 73 starts, and then 32 changes to the lowest. Some were set aside, as it bonded to a spectator (2 starts); a spectator broke up (1 start). Another learned potential relaxed the lowest again. DFT relaxed 4 of the proposed structures.", "reaction": "CH3(g) → CH3*", "its_energy_eV": {"covered": {"rev-vdW-DF2": -2.07, "r²SCAN+rVV10": -2.05, "optB88-vdW": -2.09, "RPBE": -1.3, "range": "0.79 eV, 42% of their mean size (0.04 eV without RPBE)", "signs": "agree"}, "clean": {"rev-vdW-DF2": -2.22, "r²SCAN+rVV10": -2.16, "optB88-vdW": -2.19, "RPBE": -1.69}}, "rise_from_the_clean_face_eV": {"rev-vdW-DF2": 0.15, "r²SCAN+rVV10": 0.11, "optB88-vdW": 0.1, "RPBE": 0.39, "range": "0.29 eV, 155% of their mean size (0.05 eV without RPBE)", "signs": "agree"}, "in_rev-vdW-DF2": {"bonded": "C to 1 Ir", "bonded_on_the_clean_face": "C to 1 Ir", "bonds_to_the_slab_Å": {"C1–Ir(s)": [2.12]}, "own_bonds_Å": {"C1–H2": 1.1, "C1–H3": 1.1, "C1–H4": 1.1}, "bader_charge_e": -0.05, "bader_charges_e": {"C1": -0.14, "H2": 0.02, "H3": 0.05, "H4": 0.02}, "work_function_eV": {"the_layer_alone": 6.14, "with_it": 6.02}, "wavenumbers_cm-1": "145 151 211 472 747 755 1184 1373 1383 2936 3020 3047", "to_the_nearest_spectators_Å": ["C1–O(l) 2.99", "C1–O(l) 3.00", "C1–F(l) 4.32"], "structure_Å": "C1 0.00 0.00 2.11; H2 -0.53 0.90 2.45; H3 -0.49 -0.89 2.51; H4 1.05 0.03 2.45; Ir(s) -0.06 -0.12 -0.01; O(l) -2.95 -0.46 2.02; O(l) 1.12 -2.78 2.00; F(l) 2.01 3.67 3.18"}, "notes": ["Some of the clean face's values are from a cell of another width."], "run_times": ["a search for a fragment's layers with the learned potential PET-MAD (234 atoms): 5,997 s on 16 vCPUs (AMD EPYC).", "anneals by molecular dynamics, and relaxations with a learned potential, and not DFT (192 atoms): 169 s on one shared H100.", "relaxations with a learned potential, and not DFT, 2 runs (192 to 196 atoms): 3 to 4 s each on one shared H100.", "rev-vdW-DF2 relaxation of a slab in our DFT code, 8 runs (192 to 196 atoms): 300 to 1,170 s each on 16 vCPUs (AMD EPYC, Intel Xeon).", "a run of our DFT code that needed more memory, 3 runs (192 to 196 atoms): 399 to 481 s each on 16 vCPUs (AMD EPYC, Intel Xeon).", "a run of our DFT code that needed more memory (192 atoms): 1,212 s on 32 vCPUs (AMD EPYC).", "rev-vdW-DF2 single point on a slab in our DFT code, with a search for lower electronic states (192 atoms): 1,584 s on 60 vCPUs (Intel Xeon).", "a search for a fragment's poses with the learned potential PET-MAD (154 atoms): 278 s on 16 vCPUs (AMD EPYC).", "a search for a fragment's poses among spectators with the learned potential PET-MAD (196 atoms): 894 s on 16 vCPUs (AMD EPYC).", "rev-vdW-DF2 single point on a slab in our DFT code, with a search for lower electronic states, 2 runs (192 to 196 atoms): 786 to 1,171 s each on 32 vCPUs (AMD EPYC).", "r²SCAN+rVV10 single point on a slab in our DFT code, with a search for lower electronic states, 2 runs (192 to 196 atoms): 1,039 to 1,779 s each on 16 vCPUs (AMD EPYC, Intel Xeon).", "optB88-vdW single point on a slab in our DFT code, with a search for lower electronic states, 2 runs (192 to 196 atoms): 308 to 357 s each on 16 vCPUs (AMD EPYC).", "RPBE single point on a slab in our DFT code, with a search for lower electronic states, 2 runs (192 to 196 atoms): 245 to 304 s each on 16 vCPUs (AMD EPYC).", "rev-vdW-DF2 single point on a slab in our DFT code, with a search for lower electronic states (192 atoms): 203 s on 16 vCPUs (AMD EPYC).", "rev-vdW-DF2 force constants of an adsorbate by finite differences in our DFT code (196 atoms): 1,504 s on 16 vCPUs (AMD EPYC)."]}